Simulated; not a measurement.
{"formula": "Zr2Ru6B", "space_group": "Fm-3m", "property": "optical response and colour of a metal", "method": {"name": "r²SCAN", "program": "dft", "known_error": "In our tests on 21 metals, its reflectance near 633 nm missed the measured one by 4 percentage points in the median, but by 19 to 28 in copper, TiN and AuAl₂, and in an earlier test by 38 in VN."}, "notes": ["The spectrum is that of independent particles, without local fields or spin–orbit coupling. The free electrons' damping isn't calculated, but taken as 0.1 eV. The transitions between bands are smeared by 0.1 eV, and their lifetimes, which would smooth peaks and dips, are left out.", "A reflectance is a flat surface's at normal incidence, and the colour is that of its mirror reflection in daylight. They and ε are means over polarisations. The film is free-standing and has that mean ε, and the sunlight is AM1.5G. The sphere is far smaller than the wavelength, and a value for a range is a mean over photon energy. The dip is the lowest clear local minimum from 390 to 750 nm, and its place is only rough.", "The lowest plasmon is taken as the first energy at which ε₁ rises through zero with an ε₂ under 2, or under 5 if that zero is sharp. The strongest peak of energy loss can lie far higher. Over 8 eV ε₁ often grazes zero, so the plasmon can be many eV wide, and another zero could have counted. Its energy hasn't been tested against measurement."], "structure": {"cell": {"a": 8.024}, "sites": [["Zr", "8c", 0.25, 0.25, 0.25], ["Ru", "24e", 0.2615, 0, 0], ["B", "4a", 0, 0, 0]], "relaxed_in": "r²SCAN", "starting_structure": "a calculated one from the Alexandria database"}, "values": {"unscreened_plasma_energy_of_free_electrons_eV": 5.02, "lowest_plasmon_eV": 12.03, "interband_onset_eV": null, "reflectance_percent": {"450 nm": 51, "550 nm": 57, "633 nm": 52, "650 nm": 51}, "permittivity_at_633_nm": {"ε1": 5.6, "ε2": 22}, "dip_in_reflectance": {"wavelength_nm": 510, "reflectance_percent": 49}, "interband_ε2": {"0.5 eV": 139, "0.75 eV": 72, "1 eV": 40, "1.25 eV": 34, "1.5 eV": 25, "2 eV": 23, "3 eV": 24, "5 eV": 12}, "colour_CIELAB": {"L*": 79, "a*": -1, "b*": 3, "C*": 3}, "sunlight_absorbed_by_an_opaque_piece_percent": 38, "daylight_through_a_10_nm_film_percent": 19, "absorption_of_a_small_sphere_in_water_um2_per_um3": {"400 to 700 nm": 10, "700 to 1350 nm": 4.8}, "mean_interband_ε2_from_800_to_2500_nm": 54}, "ground_state": {"method": "r²SCAN", "program": "dft", "energy_above_hull_meV_per_atom": 66, "magnetic_order": "none"}, "notes_on_the_results": {"notes": ["The mean ε₁ first rises through zero at 1.76 eV, but with an ε₂ of 19 that is too damped to count as a plasmon. The lowest zero that is sharp, or has little loss, is the plasmon at 12.03 eV.", "Up to 8 eV, the mean ε₂ of the transitions between bands has local peaks of 26 at 2.2 eV and 32 at 3.5 eV. It is already over 1 at 0.3 eV, the lowest energy that is looked at, so no onset is given. A clear window, in which it stays under 1 just above the plasmon, is looked for only where the plasmon lies under 5 eV.", "Between 0.5 and 5 eV, a small sphere of it in water absorbs with its most prominent peak at 1.76 eV, where its cross-section for each volume is 9.5 μm² per μm³ and ε is 0.13 + 19i. By 5 eV that cross-section has risen further, to 40. The sphere's plasmon needs ε₁ near −3.5 and a small ε₂."]}, "run_times": {"this_property": ["r²SCAN single point with independent-particle optics (9 atoms, 8×8×8 k-mesh, 144 bands, k·p interpolation between the k-points): 53 s on 4 vCPUs (AMD EPYC)."]}}